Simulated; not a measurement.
{"title": "Selective deposition: Ru(EtCp)₂ [bis(ethylcyclopentadienyl)ruthenium] on a layer of the inhibitor hexyne [3-hexyne] on bare W(110)", "layer": {"each_molecule_binds_by": "hexyne → C₆H₉* + ½ H₂", "molecules_in_the_full_cell": 5, "molecules_per_nm2": 3.4, "note": "The layer is taken as given here, whether or not it would form and last at a process's temperature."}, "notation": "A star marks what is bound to the surface, and an inhibitor's group is written as its formula in square brackets.", "series": [{"series": "Selective deposition: Ru(EtCp)₂ [bis(ethylcyclopentadienyl)ruthenium] on a layer of hexyne [3-hexyne] on each surface", "what_changes": "the surface"}, {"series": "Selective deposition: each precursor on a layer of hexyne [3-hexyne] on bare W(110)", "what_changes": "the precursor"}, {"series": "Selective deposition: Ru(EtCp)₂ [bis(ethylcyclopentadienyl)ruthenium] on a layer of each inhibitor on bare W(110)", "what_changes": "the inhibitor"}], "method": {"slab": "The slab was cut from the bulk crystal, with 4 atomic layers. The lowest 2 are held at the bulk's places. Its pattern was then repeated in a wider cell. Learned potentials proposed the layer's packing. For this record DFT relaxed all but the 42 held atoms of the slab's 159 (W₈₄C₃₀H₄₅), in a periodic cell of 12.94 by 12.94 Å at 118° (1.48 nm²) that is 32.5 Å high. Those atoms and that height are the full layer's.", "dft": "Plane-wave PAW DFT, with a cutoff of 510 eV (around which the plane waves fade out), a 2×2 mesh of k-points shifted from Γ by 0.5 and 0.5 of a step, Gaussian smearing of 0.2 eV and a dipole correction. Each gas is one molecule in a box, at the same cutoff. Structures were converged on r²SCAN+rVV10's own forces, to 0.05 eV/Å, or at worst 0.1, unless a doubt says otherwise, by our optimiser, in which a learned potential only chooses the next point. Each energy is then a single point with a search for lower electronic states, magnetic ones included. The values in optB88-vdW and rev-vdW-DF2 are such single points on r²SCAN+rVV10's structures, and not those methods' own minima or saddles.", "search": "The structures were proposed by the potential PET-MAD (PET-MAD-S 1.6, learned from r²SCAN without spin), with D3(BJ) added. For binding, the whole precursor was dropped on the layer from up to 30 starts, and the lowest were briefly annealed with the layer. A reaction's own start counts as bound too, unless the potential's way in to it has a hump that would hinder it. A lower start behind such a hump is noted, or listed as a reaction if it binds by over 1.8 eV. Each search's energies count from the lowest, in DFT, of a few forms of the layer alone, among them any lower one that it had itself made. These reactions were searched, unless a note says otherwise: the sort that is fastest on the clean face and up to two others, at the roomiest places that the layer leaves, and the likeliest of a few sorts of attack on the inhibitor. For each, the precursor was lowered into the layer from up to 30 starts, held with its bonds half made, and annealed. The lowest structures were climbed to saddles, or scanned along those bonds. Where the top was low, the precursor was also drawn back out by stages, to look for a higher point on its way in. DFT then converged the best path's top and its products, but didn't follow the path between them. A saddle has a negative curvature in DFT along the reacting bonds, and may have soft unstable motions besides. Where none was reached, the top is a structure that springs held, without the springs' energy, which can lie above or below the true saddle. Where the way in has a top too, the values are for the one whose free energy at 500 K is estimated to be higher, and each rate takes whichever is higher by its own method and temperature. A second learned potential also annealed some of the best structures, and its structure is used where DFT found that clearly lower. A lower pose or path, or another reaction altogether, may exist.", "states": "All of these are r²SCAN+rVV10's, unless a key names another method. An atom's number is its place in the cell, and a bonded neighbour is any atom within about 1.3 times the sum of the covalent radii, which at a saddle can be a mere contact. Energies count from the surface before the step, with any arriving gas far away. Atoms' moments are Hirshfeld's. The dipole is the whole cell's, and is positive where its positive end is on top. The room above a site is the mean distance to the inhibitors' nearest heavy atom from points 1.5, 3 and 4.5 Å above it, each counted up to 6 Å. Positions are those of the precursor and the atoms that hold it, with the vacuum along +z.", "rates": "Rates are by transition-state theory, from each named method's energies on r²SCAN+rVV10's structures, with a value for each temperature. The spread is the range of the methods' logarithms. rev-vdW-DF2 and optB88-vdW are close kin, so their agreement shows little. Gases are ideal, with their translation, rigid rotation, symmetry number and spin. Estimated vibrations come from a rule of ours, which turns a gas's rigid motions into soft vibrations and is fitted to calculated ones, so their prefactors are only typical ones. On 919 calculated states, most of them outside that fit, it misses the free energy's thermal part by 12% on average (about 13-fold in a rate at 280 °C), and by far more with bulky ligands, so it's shifted to match a like calculated state where there is one. For a bulky precursor that is bonded or reacting on an insulator's layer, that shift instead comes from fits of ours to how tightly its structure is held, made on about 4,000 calculated states. With each face left out in turn, they miss those states' thermal part by 5% on average (about threefold in a rate at 250 °C). They're less sure in the most crowded states, and at a top that is no saddle. On a conductor's layer the same fits are used, and are less sure, since they were made on insulators. They're corrected there by half of their mean miss on the clean face, for that precursor or else for others. Every site is taken to cover 0.2 nm², to match the calculated one, to ignore its neighbours and to trap each molecule that strikes it while it's empty. Desorption follows from that by detailed balance. “At once” marks a constant over kT/h, about 10¹³ s⁻¹, where this theory fails and no spread is given. A reaction's rate is how fast an unreacted site is converted for good, if that were its only reaction. A product can fall back until its by-product leaves, or until a further step uses it up, which is assumed to take a second. Only the time that a site spends unreacted is counted, so a rate can exceed that step's. An H atom that splits off an arriving molecule on a metal is assumed not to return. The rate includes the wait for a molecule, so it can't exceed the collisions, and methods that all reach that limit may still differ on the barrier. Tunnelling, other conformers and a weakly bound molecule's free gliding are left out, so the spread isn't the whole error. These are single steps on an ideal face, and not rates of growth."}, "known_errors": ["This method's transition states missed our check against measurements: r²SCAN+rVV10 put 18 of 19, mostly of small molecules on silicon and metals, lower against the gas than experiments do, and was off by 0.38 eV on average (76% of their mean size, or 3.7 decades in a rate at 250 °C), and rev-vdW-DF2 by 0.30 eV (59%). A second check judged r²SCAN+rVV10's mean errors by pass marks that we fixed beforehand. Its measurements are mostly of small molecules, and its desorptions mostly of weakly bound ones, near 200 K. The 55 free-energy barriers to desorption from metals were 22% off, mostly too high, which passes, but is no better than guessing one value for all (rev-vdW-DF2 was 30% off, mostly too low, and misses). Without Au and Ag r²SCAN+rVV10's error is 32%, which would miss. The 31 on bare oxides and graphite were 18% off, which passes (rev-vdW-DF2 was 29% off, and misses). The 20 prefactors of desorption were 1.5 decades off, mostly too high, which only just passes, but is no better than guessing one value for all. The 16 free-energy barriers to a first reaction on metals were 26% off, mostly too low, which misses (rev-vdW-DF2 was 26% off, mostly too low, and misses). The 14 free-energy barriers to a layer's decomposition on metals were 51% off, mostly too high, which misses, and is no better than guessing one value for all (rev-vdW-DF2 was 50% off, and misses). The worst was four times too high, in a perfect layer that left its fragments no free site, and 3 more layers gave no value. The 10 chances that a precursor reacts at a collision were 4.2 decades off, too high in 8, which misses, and is no better than guessing one value for all (rev-vdW-DF2 was 4.0 decades off, too high in 8, and misses). About half of those references are our estimates from the dose that saturates a face, whereas the calculation is for its best site. The 12 chances that H₂ or CH₄ reacts at a collision with a metal were 1.6 decades off, too high in 12, which passes (rev-vdW-DF2 was 1.0 decades off, too high in 10, and passes). The 43 full layers' densities were 27% off, which misses. On metals the outcome was right for 42 of 43 molecules that react on heating, and 18 of 27 that leave whole, which misses. Another 5 of its slowest cases hadn't ended. No rate was checked for a precursor of Mo, Ru or Hf, on a native oxide, or for any precursor on a layer.", "The layer is one packing in a small periodic cell, on an ideal slab, and a missing molecule repeats in every cell. A real layer has a range of gaps, and boundaries and dirt, and can spread aside to make room. A co-reactant can also change it, as by hydrolysing a silane's remaining ligands. So these numbers don't say whether a real film grows. No barrier in a layer has been checked against a measurement.", "Forty cases on layers were searched again, from another seed and with twice the effort. In r²SCAN+rVV10, 76 bound states moved by 0.06 eV on average (5% of the binding), and three were lower by 0.2 to 0.9 eV. 126 reactions' tops moved by 0.15 eV (13% of their mean distance from the gas's level): 12 were lower by 0.2 to 1.3 eV, and 14 higher by 0.2 to 1.0. So the fastest rate at 250 °C moved over a hundredfold on 17 of 75 faces. Both searches share their potentials and their rules for sites, and can miss the same path.", "Outside the rates, energies are electronic ones, extrapolated to no smearing, with no zero-point, thermal or entropy terms and no spin–orbit coupling. They hold for this slab and coverage, and the slab's size wasn't varied for this case.", "These are calculated steps on ideal slabs, and no forecast of whether or where a film grows, even where the methods agree. A rule that we built on such steps called 22 of 50 published cases of selective deposition rightly (44%), where always saying “no selectivity” gets 25."], "on_the_full_layer": {"the_layer_alone": {"room_above_the_roomiest_site_Å": 2.6, "work_function_eV": 3.53, "dipole_e_Å": 1.24}, "binding": {"value": {"quantity": "adsorption energy of the whole precursor, which is negative where it binds", "eV": {"r²SCAN+rVV10": -0.75, "optB88-vdW": -0.96, "rev-vdW-DF2": -0.67}, "agreement": "The slab's 3 methods with dispersion agree on the sign, and span 0.29 eV, or 39% of r²SCAN+rVV10's value."}, "held_by": "no bond or hydrogen bond, going by distances", "shortest_distances_Å": {"its H to an inhibitor's H": 2.18}, "height_of_its_Ru_above_the_undisturbed_layer's_highest_heavy_atom_Å": 3.2, "bader_charge_of_the_bound_molecule_e": 0.01}, "reactions": [{"sort": "scission of one of its C–H bonds", "equation": "Ru(EtCp)₂ → C₁₄H₁₇Ru* + H*, by C–H scission", "outcome": "DFT converged a saddle. On the way in between the inhibitors, the potential found no hump that lay above both its own top of the reaction and a level 1.1 eV under the gas.", "doubts": ["Some of these results are doubtful; see the notes after them."], "values": [{"quantity": "energy of the saddle, from the layer and the gas apart", "eV": {"r²SCAN+rVV10": 1.23, "optB88-vdW": 1.28, "rev-vdW-DF2": 1.42}, "agreement": "The slab's 3 methods with dispersion agree on the sign, and span 0.19 eV, or 15% of r²SCAN+rVV10's value."}, {"quantity": "barrier, from the bound precursor to the saddle", "eV": {"r²SCAN+rVV10": 1.99, "optB88-vdW": 2.24, "rev-vdW-DF2": 2.09}, "agreement": "The slab's 3 methods with dispersion span 0.25 eV, or 13% of r²SCAN+rVV10's value."}, {"quantity": "that top less the same reaction's on the clean face, each from its own reactants apart, in its own cell and at its own best site, which needn't be the same one", "eV": {"r²SCAN+rVV10": 5.25, "optB88-vdW": 4.4, "rev-vdW-DF2": 4.88}, "agreement": "The slab's 3 methods with dispersion agree on the sign, and span 0.85 eV, or 16% of r²SCAN+rVV10's value."}, {"quantity": "reaction energy with all the products on the surface, from the layer and the gas apart", "eV": {"r²SCAN+rVV10": 0.64, "optB88-vdW": 0.73, "rev-vdW-DF2": 0.87}, "agreement": "The slab's 3 methods with dispersion agree on the sign, and span 0.23 eV, or 36% of r²SCAN+rVV10's value."}], "states": [{"state": "the reaction's top", "energy_eV": 1.23, "lengths_Å": {"C164–H171": 1.51, "H171–W76": 2.21, "C164–W77": 2.43}, "height_of_its_Ru_above_the_undisturbed_layer's_highest_heavy_atom_Å": 2.7, "bonded_neighbours_Å": {"W76": "C133 2.20, 10 W at 2.67 to 3.23", "W77": "H171 1.80, C164 2.43, 10 W at 2.70 to 3.19", "C164": "H173 1.08, H172 1.08, C163 1.52, W77 2.43", "H171": "W77 1.80"}, "bader_charges_e": {"W76": 0.38, "W77": 0.24, "C164": -0.23, "H171": -0.17}, "work_function_eV": 3.39, "dipole_e_Å": 1.36}, {"state": "the products on the surface", "energy_eV": 0.64, "lengths_Å": {"C164–H171": 2.73, "H171–W76": 1.89, "C164–W77": 2.2}, "height_of_its_Ru_above_the_undisturbed_layer's_highest_heavy_atom_Å": 2.4, "bonded_neighbours_Å": {"W76": "H171 1.89, C133 2.18, 10 W at 2.66 to 3.24", "W77": "H171 2.00, C164 2.20, 10 W at 2.67 to 3.22", "C164": "H172 1.10, H173 1.12, C163 1.52, W77 2.20, W78 2.63", "H171": "W76 1.89, W77 2.00, W81 2.07"}, "bader_charges_e": {"W76": 0.46, "W77": 0.34, "C164": -0.42, "H171": -0.47}, "work_function_eV": 3.4, "dipole_e_Å": 1.35}], "positions_Å": {"the reaction's top": "W76 10.21 1.68 12.67; W77 10.05 4.37 12.76; Ru160 11.27 5.23 19.47; C161 9.51 5.54 18.24; C162 10.31 4.54 17.60; C163 10.82 4.48 16.18; C164 9.71 4.30 15.16; C165 10.42 3.45 18.53; C166 9.68 3.77 19.71; C167 9.12 5.07 19.53; H168 9.21 6.48 17.80; H169 11.41 5.36 15.93; H170 11.48 3.63 16.13; H171 10.24 3.28 14.18; H172 9.12 5.21 15.05; H173 9.01 3.54 15.49; H174 10.96 2.53 18.35; H175 9.58 3.15 20.59; H176 8.50 5.60 20.24; C177 12.28 7.10 19.96; C178 11.96 6.41 21.17; C179 11.12 6.93 22.29; C180 11.95 7.71 23.31; C181 12.66 5.16 21.15; C182 13.41 5.08 19.93; C183 13.17 6.28 19.19; H184 11.90 8.07 19.68; H185 10.33 7.57 21.89; H186 10.62 6.09 22.79; H187 12.73 7.07 23.74; H188 11.33 8.08 24.13; H189 12.44 8.56 22.84; H190 12.62 4.40 21.92; H191 14.03 4.26 19.62; H192 13.59 6.54 18.23"}, "notes_on_the_results": {"doubts": ["Its saddle wasn't followed down to the reactants and the products."]}}, {"sort": "scission of its Ru–EtCp bond", "equation": "Ru(EtCp)₂ → Ru(EtCp)* + EtCp*"}], "not_searched": ["No attack on the inhibitor was searched, since none of the usual sorts suits it and this precursor."], "rates": {"celsius": [150, 250, 350], "gas_pressure_Pa": 10, "log10_collisions_with_a_site_per_second": [4.2, 4.1, 4.1], "the_whole_molecule": {"vibrations": "estimated", "entropy_of_adsorption_J_per_mol_K_at_250_C_and_1_bar": -198, "desorption": {"log10_prefactor_per_second_at_250_C": 18.2, "arrhenius_activation_energy_eV_at_250_C": {"r²SCAN+rVV10": 0.64, "rev-vdW-DF2": 0.56, "optB88-vdW": 0.85}, "log10_rate_constant_per_second": {"r²SCAN+rVV10": [10.6, 12.1, 13.0], "rev-vdW-DF2": [11.5, 12.9, "at once"], "optB88-vdW": [8.1, 10.1, 11.4], "spread": [3.4, 2.8, null]}}, "log10_share_of_sites_taken_if_it_did_not_react": {"r²SCAN+rVV10": [-6.4, -7.9, -8.9], "rev-vdW-DF2": [-7.4, -8.7, -9.6], "optB88-vdW": [-3.9, -5.9, -7.3], "spread": [3.5, 2.8, 2.3]}}, "reactions": [{"equation": "Ru(EtCp)₂ → C₁₄H₁₇Ru* + H*, by C–H scission", "note": "By r²SCAN+rVV10 at 150 °C its H could return within a second, so its rate holds only if that H is carried off.", "vibrations": "estimated", "over_its_transition_state_from_the_bound_molecule": {"log10_prefactor_per_second_at_250_C": 12.6, "arrhenius_activation_energy_eV_at_250_C": {"r²SCAN+rVV10": 1.73, "rev-vdW-DF2": 1.83, "optB88-vdW": 1.98}, "log10_rate_constant_per_second": {"r²SCAN+rVV10": [-8.0, -4.0, -1.4], "rev-vdW-DF2": [-9.2, -5.1, -2.2], "optB88-vdW": [-11.0, -6.5, -3.4], "spread": [3.0, 2.5, 2.0]}}, "log10_reverse_rate_constant_per_second": {"r²SCAN+rVV10": [6.2, 7.5, 8.4], "rev-vdW-DF2": [6.7, 7.9, 8.7], "optB88-vdW": [6.7, 7.9, 8.7], "spread": [0.5, 0.4, 0.3]}, "log10_chance_that_a_colliding_molecule_reacts_before_it_leaves": {"r²SCAN+rVV10": [-18.5, -16.1, -14.4], "rev-vdW-DF2": [-20.8, -17.9, -15.9], "optB88-vdW": [-19.1, -16.6, -14.8], "spread": [2.3, 1.8, 1.5]}, "log10_rate_per_site_per_second_if_it_were_the_only_reaction": {"r²SCAN+rVV10": [-14.4, -12.0, -10.3], "rev-vdW-DF2": [-16.6, -13.8, -11.8], "optB88-vdW": [-14.9, -12.4, -10.7], "spread": [2.2, 1.8, 1.5]}}, {"equation": "Ru(EtCp)₂ → Ru(EtCp)* + EtCp*"}]}}, "on_the_layer_with_one_molecule_missing": {"the_layer_alone": {"room_above_the_roomiest_site_Å": 3.5, "work_function_eV": 3.66, "dipole_e_Å": 1.14}, "binding": {"value": {"quantity": "adsorption energy of the whole precursor, which is negative where it binds", "eV": {"r²SCAN+rVV10": -0.89, "optB88-vdW": -1.07, "rev-vdW-DF2": -0.77}, "agreement": "The slab's 3 methods with dispersion agree on the sign, and span 0.30 eV, or 34% of r²SCAN+rVV10's value."}, "held_by": "no bond or hydrogen bond, going by distances", "shortest_distances_Å": {"its H to an inhibitor's H": 2.21}, "height_of_its_Ru_above_the_undisturbed_layer's_highest_heavy_atom_Å": 1.8, "bader_charge_of_the_bound_molecule_e": -0.01}, "reactions": [{"sort": "scission of one of its C–H bonds", "equation": "Ru(EtCp)₂ → C₁₄H₁₇Ru* + H*, by C–H scission", "outcome": "DFT converged a saddle, which in the learned potential leads from the whole precursor to the products. On the way in between the inhibitors, the potential found no hump that lay above both its own top of the reaction and a level 1.1 eV under the gas.", "values": [{"quantity": "energy of the saddle, from the layer and the gas apart", "eV": {"r²SCAN+rVV10": 0.2, "optB88-vdW": 0.13, "rev-vdW-DF2": 0.35}, "agreement": "The slab's 3 methods with dispersion agree on the sign, and span 0.22 eV, or 110% of r²SCAN+rVV10's value."}, {"quantity": "barrier, from the bound precursor to the saddle", "eV": {"r²SCAN+rVV10": 1.09, "optB88-vdW": 1.2, "rev-vdW-DF2": 1.12}, "agreement": "The slab's 3 methods with dispersion span 0.11 eV, or 10% of r²SCAN+rVV10's value."}, {"quantity": "that top less the same reaction's on the clean face, each from its own reactants apart, in its own cell and at its own best site, which needn't be the same one", "eV": {"r²SCAN+rVV10": 4.22, "optB88-vdW": 3.25, "rev-vdW-DF2": 3.81}, "agreement": "The slab's 3 methods with dispersion agree on the sign, and span 0.97 eV, or 23% of r²SCAN+rVV10's value."}, {"quantity": "reaction energy with all the products on the surface, from the layer and the gas apart", "eV": {"r²SCAN+rVV10": -1.38, "optB88-vdW": -1.14, "rev-vdW-DF2": -1.04}, "agreement": "The slab's 3 methods with dispersion agree on the sign, and span 0.34 eV, or 25% of r²SCAN+rVV10's value."}], "states": [{"state": "the reaction's top", "energy_eV": 0.2, "lengths_Å": {"C149–H156": 1.6, "H156–W78": 1.82, "C149–W78": 2.46}, "height_of_its_Ru_above_the_undisturbed_layer's_highest_heavy_atom_Å": 1.8, "bonded_neighbours_Å": {"W78": "H156 1.82, C149 2.46, 10 W at 2.72 to 3.18", "C149": "H157 1.09, H158 1.09, C148 1.53, W78 2.46", "H156": "W78 1.82, W83 2.12"}, "bader_charges_e": {"W78": 0.31, "C149": -0.24, "H156": -0.21}, "work_function_eV": 3.58, "dipole_e_Å": 1.2}, {"state": "the products on the surface", "energy_eV": -1.38, "lengths_Å": {"C149–H156": 3.25, "H156–W78": 2.08, "C149–W78": 2.4}, "height_of_its_Ru_above_the_undisturbed_layer's_highest_heavy_atom_Å": 1.5, "bonded_neighbours_Å": {"W78": "H155 2.07, H156 2.08, C149 2.40, C148 2.62, 10 W at 2.73 to 3.21", "C149": "H157 1.12, H158 1.12, C148 1.53, W66 2.32, W78 2.40, W82 2.47", "H156": "W83 1.90, W79 1.97, W78 2.08"}, "bader_charges_e": {"W78": 0.3, "C149": -0.51, "H156": -0.49}, "work_function_eV": 3.26, "dipole_e_Å": 1.46}], "positions_Å": {"the reaction's top": "W78 -3.10 7.10 12.76; W83 -3.28 9.84 12.61; Ru145 -1.67 8.76 18.63; C146 -2.15 9.78 16.75; C147 -3.22 8.90 17.09; C148 -3.79 7.82 16.23; C149 -2.83 7.22 15.19; C150 -3.74 9.34 18.35; C151 -2.99 10.48 18.78; C152 -2.01 10.75 17.78; H153 -1.59 9.74 15.82; H154 -4.17 7.03 16.88; H155 -4.67 8.24 15.71; H156 -3.13 8.34 14.09; H157 -2.93 6.14 15.16; H158 -1.78 7.43 15.44; H159 -4.57 8.89 18.88; H160 -3.15 11.04 19.69; H161 -1.28 11.56 17.80; C162 -1.37 7.61 20.45; C163 -1.35 6.72 19.32; C164 -2.27 5.57 19.08; C165 -3.61 5.68 19.80; C166 -0.24 7.12 18.50; C167 0.41 8.23 19.11; C168 -0.29 8.54 20.31; H169 -2.08 7.59 21.26; H170 -2.45 5.49 18.00; H171 -1.77 4.64 19.38; H172 -4.13 6.60 19.52; H173 -3.48 5.68 20.89; H174 -4.25 4.83 19.55; H175 0.07 6.64 17.58; H176 1.27 8.75 18.73; H177 -0.05 9.34 21.00"}}, {"sort": "scission of its Ru–EtCp bond", "equation": "Ru(EtCp)₂ → Ru(EtCp)* + EtCp*", "outcome": "Its products didn't keep their bonds as DFT relaxed them."}], "not_searched": ["No attack on the inhibitor was searched, since none of the usual sorts suits it and this precursor."], "rates": {"celsius": [150, 250, 350], "gas_pressure_Pa": 10, "log10_collisions_with_a_site_per_second": [4.2, 4.1, 4.1], "the_whole_molecule": {"vibrations": "estimated", "entropy_of_adsorption_J_per_mol_K_at_250_C_and_1_bar": -198, "desorption": {"log10_prefactor_per_second_at_250_C": 18.2, "arrhenius_activation_energy_eV_at_250_C": {"r²SCAN+rVV10": 0.78, "rev-vdW-DF2": 0.66, "optB88-vdW": 0.95}, "log10_rate_constant_per_second": {"r²SCAN+rVV10": [8.9, 10.7, 11.9], "rev-vdW-DF2": [10.4, 11.9, 12.9], "optB88-vdW": [6.9, 9.1, 10.5], "spread": [3.5, 2.8, 2.4]}}, "log10_share_of_sites_taken_if_it_did_not_react": {"r²SCAN+rVV10": [-4.8, -6.6, -7.8], "rev-vdW-DF2": [-6.2, -7.8, -8.8], "optB88-vdW": [-2.7, -4.9, -6.4], "spread": [3.5, 2.9, 2.4]}}, "reactions": [{"equation": "Ru(EtCp)₂ → C₁₄H₁₇Ru* + H*, by C–H scission", "note": "By r²SCAN+rVV10 at 350 °C its H could return within a second, so its rate holds only if that H is carried off.", "vibrations": "estimated", "over_its_transition_state_from_the_bound_molecule": {"log10_prefactor_per_second_at_250_C": 12.9, "arrhenius_activation_energy_eV_at_250_C": {"r²SCAN+rVV10": 0.82, "rev-vdW-DF2": 0.86, "optB88-vdW": 0.93}, "log10_rate_constant_per_second": {"r²SCAN+rVV10": [3.1, 5.0, 6.2], "rev-vdW-DF2": [2.7, 4.6, 6.0], "optB88-vdW": [1.8, 3.9, 5.3], "spread": [1.3, 1.1, 0.9]}}, "log10_reverse_rate_constant_per_second": {"r²SCAN+rVV10": [-5.4, -1.8, 0.6], "rev-vdW-DF2": [-3.2, 0.0, 2.1], "optB88-vdW": [-1.8, 1.1, 3.0], "spread": [3.6, 2.9, 2.4]}, "log10_chance_that_a_colliding_molecule_reacts_before_it_leaves": {"r²SCAN+rVV10": [-5.8, -5.8, -5.7], "rev-vdW-DF2": [-7.7, -7.3, -7.0], "optB88-vdW": [-5.1, -5.2, -5.2], "spread": [2.6, 2.1, 1.8]}, "log10_rate_per_site_per_second": {"r²SCAN+rVV10": [-1.7, -1.6, -1.6], "rev-vdW-DF2": [-3.5, -3.2, -2.9], "optB88-vdW": [-0.9, -1.0, -1.1], "spread": [2.6, 2.2, 1.8]}}]}}, "run_times": ["annealing of the layer with the learned potential PET-MAD and D3(BJ), 2 runs (144 to 159 atoms): 554 to 580 s each on 16 vCPUs (AMD EPYC).", "search for the precursor's poses on the layer with the learned potential PET-MAD and D3(BJ), 2 runs (177 to 192 atoms): 713 to 965 s each on 16 vCPUs (AMD EPYC, Intel Xeon).", "search for the precursor's reaction in the layer with the learned potential PET-MAD and D3(BJ), 4 runs (177 to 192 atoms): 2,199 to 3,633 s each on 16 vCPUs (AMD EPYC, Intel Xeon).", "r²SCAN+rVV10 relaxation of a molecule in the DFT code, with the learned potential PET-MAD choosing the steps (33 atoms): 253 s on 16 vCPUs (AMD EPYC).", "r²SCAN+rVV10 single point of a molecule in the DFT code, with a search for lower electronic states (33 atoms): 33 s on 16 vCPUs (AMD EPYC).", "r²SCAN+rVV10 relaxation, with the learned potential PET-MAD choosing the steps, 14 runs (144 to 192 atoms): 75 to 629 s each on 16 vCPUs (AMD EPYC, Intel Xeon).", "anneals by molecular dynamics, and relaxations with a learned potential, and not DFT, 6 runs (177 to 192 atoms): 118 to 179 s each on one shared H100.", "r²SCAN+rVV10 single point, with a search for lower electronic states, 9 runs (144 to 192 atoms): 956 to 2,084 s each on 16 vCPUs (AMD EPYC).", "r²SCAN+rVV10 search for a saddle in the DFT code, with the learned potential PET-MAD choosing the steps, 4 runs (177 to 192 atoms): 240 to 635 s each on 16 vCPUs (AMD EPYC, Intel Xeon).", "r²SCAN+rVV10 held relaxation, with the learned potential PET-MAD choosing the steps (192 atoms): 487 s on 16 vCPUs (AMD EPYC).", "rev-vdW-DF2 single point, with a search for lower electronic states, 8 runs (144 to 192 atoms): 434 to 1,007 s each on 16 vCPUs (AMD EPYC).", "optB88-vdW single point, with a search for lower electronic states, 8 runs (144 to 192 atoms): 514 to 1,005 s each on 16 vCPUs (AMD EPYC).", "rev-vdW-DF2 single point of a molecule in the DFT code, with a search for lower electronic states (33 atoms): 31 s on 16 vCPUs (Intel Xeon).", "optB88-vdW single point of a molecule in the DFT code, with a search for lower electronic states (33 atoms): 23 s on 16 vCPUs (AMD EPYC).", "rev-vdW-DF2 single point, with a search for lower electronic states (192 atoms): 487 s on 32 vCPUs (Intel Xeon).", "optB88-vdW single point, with a search for lower electronic states (192 atoms): 414 s on 32 vCPUs (AMD EPYC)."]}